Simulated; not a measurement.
{"formula": "Ba2Bi2O7", "space_group": "Imma", "property": "quasiparticle band gap", "method": {"name": "G₀W₀ from r²SCAN, without phonons or spin–orbit coupling, but for the values that name the coupling", "program": "dft", "known_error": "In our tests on nine simple compounds of Tl, Pb or Bi, G₀W₀ from r²SCAN was 0.3 eV too wide on average with spin–orbit coupling."}, "notes": ["For the gap with spin–orbit coupling, each band edge is moved as the coupling moves it in r²SCAN.", "Excitons absorb light below this gap: by some tens of meV in a covalent semiconductor, by up to several tenths of an eV in an oxide, and by 1 to 4 eV where molecular ions or separate groups, such as NO₂⁻ or VO₄³⁻, hold them.", "The DFT code gives the quasiparticle levels, and our own scripts extrapolate them in plane waves and k-points and interpolate them onto a denser mesh of k-points.", "Coordinates of k are in the reciprocal axes of the conventional cell."], "caution": "Some of these results are doubtful; see the notes after them.", "values": {"band_gap_eV": 1.64, "gap_type": "indirect", "valence_top_at": "zone-boundary point k = (0.5, 0, 0.5)", "conduction_bottom_at": "Γ", "least_direct_gap_eV": 1.9, "least_direct_gap_at": "near k = (0, 0, 0.07)", "numerical_error_eV": 0.07, "quasiparticle_weight_at_valence_top": 0.7, "quasiparticle_weight_at_conduction_bottom": 0.76, "gap_between_the_same_states_in_r²SCAN_eV": 0.6, "gap_between_the_same_states_with_bare_exchange_eV": 8.1, "band_gap_with_spin_orbit_eV": 1.68, "least_direct_gap_with_spin_orbit_eV": 1.93}, "structure": {"cell": {"a": 8.011, "b": 11.038, "c": 8.175}, "sites": [["Ba", "4a", 0, 0, 0], ["Ba", "4c", 0.25, 0.25, 0.25], ["Bi", "4b", 0, 0, 0.5], ["Bi", "4d", 0.25, 0.25, 0.75], ["O", "4e", 0, 0.25, 0.8512], ["O", "8h", 0, 0.0915, 0.2851], ["O", "16j", 0.204, 0.1192, 0.5673]], "relaxed_in": "r²SCAN", "starting_structure": "a guess, made by putting other elements into another crystal's structure, and relaxing or resizing it with learned potentials"}, "ground_state": {"method": "r²SCAN", "program": "dft", "energy_above_hull_meV_per_atom": 0, "band_gap_eV": 0.6, "band_gap_with_spin_orbit_eV": 0.63, "magnetic_order": "none"}, "notes_on_the_results": {"notes": ["On 16 k-points, with the screening and the empty bands cut off at 100 eV, G₀W₀'s gap is an unconverged 1.42 eV. Extrapolating the mesh, from 8 and 16 points, changes that by +0.05 eV. Extrapolating the basis, by runs with harder PAW files and cutoffs of up to 260 eV on a coarser mesh, and by a remainder that is fitted to higher cutoffs in small cells, changes it by +0.18 eV. The numerical error is about ±0.07 eV, mostly from the basis.", "G₀W₀ more than doubles r²SCAN's gap, so it depends more than usual on that start. In our tests on 14 such crystals, a start from HSE06 gave 0.1 to 1.3 eV more, with a median of 0.45.", "With the coupling, r²SCAN's least direct gap is 0.91 eV. Its bands are taken not to be inverted, since the states on the gap's two sides don't exchange their weights on the elements."]}, "run_times": {"this_property": ["G₀W₀@r²SCAN quasiparticle energies with their ground state, 4 runs (22 atoms): from 14 s (1 k-point, 913 bands, 100 eV screening cutoff) to 58 s (1 k-point, 1,848 bands, 165 eV screening cutoff) on 4 vCPUs (Intel Xeon), summing to 2.7 min.", "G₀W₀@r²SCAN quasiparticle energies with their ground state, 2 runs (22 atoms): 22 s (16 k-points, 913 bands, 100 eV screening cutoff) and 44 s (1 k-point, 3,549 bands, 260 eV screening cutoff) on 16 vCPUs.", "r²SCAN single point with band energies, 3 runs (22 atoms): from 27 s (4×4×4 k-mesh, bands at 3 k-points) to 30 s (48 k-points, bands at 9 k-points) on 4 vCPUs (Intel Xeon), summing to 86 s.", "r²SCAN+SOC single point with band energies, 2 runs (22 atoms, 48 k-points): 25 s (with a search for the band edges over many further k-points) and 28 s (bands at 9 k-points) on 16 vCPUs (Intel Xeon).", "Together these used 48 vCPU-minutes."]}}